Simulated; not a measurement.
{"formula": "Sr6Bi3As", "space_group": "P2_1/c", "property": "refractive index and optical absorption", "method": {"name": "r²SCAN+rVV10 by independent particles, moved to HSE06's gap, without excitons, local fields, phonons or spin–orbit coupling", "program": "dft", "known_error": "In our tests on 54 crystals with direct gaps over 1.2 eV, it missed the refractive index measured below the gap by 3% on average, while Abbe numbers were about a quarter too high, and absorption near the edge was often only half the measured."}, "notes": ["If p, d or f levels of Bi form a band edge, spin–orbit coupling mixes them, which can shrink the spread between polarisations.", "The onsets share the error of HSE06's gap. In our tests on 56 compounds of Tl, Pb or Bi, HSE06 without spin–orbit coupling missed the measured gap by 0.5 eV on average, and was usually too wide.", "The remaining notes are on the crystal's structure and ground state.", "The ground state's two gaps alone don't show whether spin–orbit coupling has inverted the bands.", "Without spin–orbit coupling, the gap in r²SCAN+rVV10 of a compound of Pb, Bi or Po can be far wider than the real one, as it is in PbTe and Bi₂Te₃.", "With spin–orbit coupling a gap in r²SCAN+rVV10 is usually too narrow, unless the bands are inverted, so it needn't be nearer the real one than the gap without."], "caution": "Some of these results are doubtful; see the notes after them.", "values": {"refractive_index_at_long_wavelengths": 2.99, "electronic_permittivity": 8.96, "refractive_index_at_589_nm": 3.69, "refractive_index_at_589_nm_by_polarisation": {"at 6° from a": 3.55, "along b": 3.7, "nearly perpendicular to the ab plane": 3.83}, "birefringence_at_long_wavelengths": 0.079, "birefringence_at_589_nm": 0.272, "abbe_number": null, "onset_of_direct_absorption_at_1_per_μm_eV": 1.02, "onset_above_band_gap_eV": 0.2, "onset_of_direct_absorption_at_10_per_μm_eV": 1.8, "direct_absorption_at_589_nm_per_μm": 22, "efficiency_of_an_ideal_solar_cell_0.5_μm_thick_by_direct_absorption_percent": 23.2}, "structure": {"cell": {"a": 8.104, "b": 8.693, "c": 14.028, "beta": 124.89}, "sites": [["Sr", "4e", 0.1288, 0.1803, 0.4355], ["Sr", "4e", 0.2525, 0.6983, 0.4281], ["Sr", "4e", 0.4008, 0.0692, 0.2587], ["Bi", "2a", 0, 0, 0], ["Bi", "4e", 0.2222, 0.0788, 0.7477], ["As", "2d", 0.5, 0, 0.5]], "relaxed_in": "r²SCAN+rVV10", "starting_structure": "a calculated one from the Alexandria database"}, "ground_state": {"method": "r²SCAN+rVV10", "program": "dft", "energy_above_hull_meV_per_atom": 54, "magnetic_order": "none"}, "notes_on_the_results": {"notes": ["Every transition is moved up by 0.08 eV, which makes the least direct gap 0.82 eV, as in HSE06. That is also its band gap.", "The transition across r²SCAN+rVV10's least direct gap, at Γ, is allowed: its Kane energy 2|p|²/m is 1.56 eV, as a mean over polarisations. Another strong transition lies only 0.12 eV higher, and isn't counted.", "Some polarisation reaches 1 per μm at 0.87 eV, and at 1.13 eV all of them do, a spread of 0.26 eV. The first polarisation lies at 11° from c and the last nearly perpendicular to the bc plane, 83° apart.", "Up to 8 eV, the mean ε₂, smoothed by 0.1 eV, has a peak of 12 at 2.9 eV.", "Light of 589 nm lies above the direct gap, so the index there is the real part of a complex one, which we haven't tested and which can change fast with the wavelength. The mean index doesn't rise from 656 nm to 486, where it is 3.77 and 3.52, so it has no Abbe number.", "Sunlight (AM1.5G) offers 53.3 mA/cm² above the band gap of 0.82 eV, of which a film 500 nm thick on a mirror, with no reflection at its front, absorbs 47.4. With only the radiative loss of a perfect absorber with that gap, a film's efficiency would be 23.2%.", "Spin–orbit coupling, which is left out, narrows the least direct gap by 0.31 eV, and may move the onsets by as much. A solar cell's efficiency could be far from this one.", "Spin–orbit coupling may invert these bands, which would make this spectrum's edge false."]}, "run_times": {"this_property": ["HSE06 single point with band energies (20 atoms, 12 k-points, bands at 7 k-points): 43 s on 32 vCPUs (Intel Xeon).", "r²SCAN+rVV10 single point with independent-particle optics (20 atoms, 48 k-points, 24-point k-mesh for the optics, 315 bands, k·p interpolation between the k-points): 73 s on 16 vCPUs (AMD EPYC).", "r²SCAN+rVV10 single point with independent-particle optics (20 atoms, 48 k-points, 1 k-point for the optics, 96 empty bands): 35 s on 16 vCPUs (AMD EPYC).", "Together these used 52 vCPU-minutes."]}}